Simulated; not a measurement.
{"formula": "K4In2S5", "space_group": "P-1", "property": "electric field gradients and quadrupole couplings", "method": {"name": "r²SCAN+rVV10", "program": "dft", "known_error": "In our tests on 74 crystals, 83 quadrupole couplings of various elements lay typically 10% from the measured ones, and within 25% four times in five, though small ones can be far off."}, "notes": ["The gradients are for atoms at rest. Vzz is the tensor's principal value of largest size. A coupling is the size of eQVzz/h, for the isotope's tabulated quadrupole moment Q (Stone, IAEA, INDC(NDS)-0833, 2021). A site's number counts its element's sites in the structure's order.", "Spin–orbit coupling is left out, which can move the gradients at and beside In. In our tests it moved some heavy elements' by next to nothing, and Bi's in Bi₂Se₃ by over half.", "The remaining notes are on the crystal's structure and ground state.", "The gap in r²SCAN+rVV10 is typically 20 to 30% too narrow, by our tests."], "caution": "Some of these results are doubtful; see the notes after them.", "structure": {"cell": {"a": 7.407, "b": 8.938, "c": 10.578, "alpha": 72.93, "beta": 70.67, "gamma": 87.13}, "sites": [["K", "2i", 0.0028, 0.2913, 0.4124], ["K", "2i", 0.0352, 0.6903, 0.0467], ["K", "2i", 0.2847, 0.9689, 0.1666], ["K", "2i", 0.3837, 0.3198, 0.5852], ["In", "2i", 0.3764, 0.9047, 0.6754], ["In", "2i", 0.4714, 0.5126, 0.1591], ["S", "2i", 0.2356, 0.6127, 0.3267], ["S", "2i", 0.247, 0.0266, 0.8572], ["S", "2i", 0.2762, 0.0319, 0.4632], ["S", "2i", 0.2886, 0.6195, 0.7342], ["S", "2i", 0.3158, 0.3343, 0.0778]], "relaxed_in": "r²SCAN+rVV10", "starting_structure": "a guess, made by putting other elements into another crystal's structure, and relaxing or resizing it with learned potentials"}, "values": {"sites": {"K1": {"Vzz_1e21_V_per_m2": 1.45, "asymmetry": 0.68, "isotope": "39K", "quadrupole_coupling_size_MHz": 2.12, "highest_NQR_line_MHz": 1.14}, "K2": {"Vzz_1e21_V_per_m2": -0.99, "asymmetry": 0.18, "isotope": "39K", "quadrupole_coupling_size_MHz": 1.44, "highest_NQR_line_MHz": 0.725}, "K3": {"Vzz_1e21_V_per_m2": 2.27, "asymmetry": 0.97, "isotope": "39K", "quadrupole_coupling_size_MHz": 3.3, "highest_NQR_line_MHz": 1.89}, "K4": {"Vzz_1e21_V_per_m2": -1.32, "asymmetry": 0.59, "isotope": "39K", "quadrupole_coupling_size_MHz": 1.93, "highest_NQR_line_MHz": 1.02}, "In1": {"Vzz_1e21_V_per_m2": -11.4, "asymmetry": 0.61, "Vzz_axis": "towards a neighbouring S", "isotope": "115In", "quadrupole_coupling_size_MHz": 212, "highest_NQR_line_MHz": 34.3}, "In2": {"Vzz_1e21_V_per_m2": -10.5, "asymmetry": 0.52, "Vzz_axis": "towards a neighbouring S", "isotope": "115In", "quadrupole_coupling_size_MHz": 195, "highest_NQR_line_MHz": 31.8}, "S1": {"Vzz_1e21_V_per_m2": 11.1, "asymmetry": 0.25, "isotope": "33S", "quadrupole_coupling_size_MHz": 18.7, "highest_NQR_line_MHz": 9.44}, "S2": {"Vzz_1e21_V_per_m2": 12.1, "asymmetry": 0.14, "isotope": "33S", "quadrupole_coupling_size_MHz": 20.4, "highest_NQR_line_MHz": 10.2}, "S3": {"Vzz_1e21_V_per_m2": -8.16, "asymmetry": 0.77, "isotope": "33S", "quadrupole_coupling_size_MHz": 13.7, "highest_NQR_line_MHz": 7.48}, "S4": {"Vzz_1e21_V_per_m2": -9.03, "asymmetry": 0.63, "isotope": "33S", "quadrupole_coupling_size_MHz": 15.2, "highest_NQR_line_MHz": 8.06}, "S5": {"Vzz_1e21_V_per_m2": -9.22, "asymmetry": 0.32, "isotope": "33S", "quadrupole_coupling_size_MHz": 15.5, "highest_NQR_line_MHz": 7.86}}}, "ground_state": {"method": "r²SCAN+rVV10", "program": "dft", "energy_above_hull_meV_per_atom": 3, "magnetic_order": "none"}, "notes_on_the_results": {"notes": ["By Löwdin's projections, In1's p orbital along the axis of Vzz holds 0.58 electrons, and the two across it 0.53 each on average; In2's p orbital along the axis of Vzz holds 0.57 electrons, and the two across it 0.53 each on average. These counts move charge from anions to cations, so they compare only between sites with like neighbours, and to about 0.03 electron. In our tests an imbalance of under 0.2 electron followed the gradient poorly.", "Where the asymmetry is near 1, Vzz's sign and axis say little."]}, "run_times": {"this_property": ["r²SCAN+rVV10 single point with electric field gradients (22 atoms, 72 k-points): 25 s on 16 vCPUs (Intel Xeon).", "r²SCAN+rVV10 single point (22 atoms, 72 k-points): 41 s on 16 vCPUs (Intel Xeon).", "Together these used 18 vCPU-minutes."]}}